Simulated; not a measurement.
{"step": "PF2O* → PF2* + O*", "face": "Rh(100)", "about": "Part of a network of reactions for the thermal atomic layer deposition of Rh on itself. The slab was cut from the crystal at rev-vdW-DF2's lattice (a = 3.811 Å), and is 7.6 Å thick, with its lowest 60% of atoms held. In rev-vdW-DF2 its surface energy is 14% above that of the lowest face that was tried, (111). In rev-vdW-DF2's tests of this slab with Cl, CO and an adatom, a finer k-mesh than the energies' moved an energy of adsorption by up to 0.01 eV (0.6%), a wider cell (where the site was the same) by 0.007 eV (0.4%), and more held layers by 0.02 eV (1.1%), where the percentages are of those energies' mean size.", "method": "Plane-wave PAW DFT in our DFT code. rev-vdW-DF2 made the structures and vibrations, from starts that learned potentials proposed, and r²SCAN+rVV10, optB88-vdW and RPBE are single points on those structures. optB88-vdW is close kin to rev-vdW-DF2, so their agreement shows little, and RPBE has no dispersion, so it binds large fragments too weakly. A star marks what is adsorbed. Each fragment is alone in its cell on a clean face, where a film that grows is crowded and rough. Energies are electronic, with no zero-point energy unless they say so. The slab is Rh80, with its lowest 48 atoms held, in a cell of 1.16 nm² by 25 Å, with a dipole correction. Its k-mesh is 2×2 shifted for structures and 3×3 for energies, which are extrapolated from a Gaussian smearing of 0.2 eV. Each energy had a search for lower electronic states. rev-vdW-DF2's also tested for a magnet, and the other methods have spin only where it found one. Wavenumbers are with the slab held still, so by the reduced mass the stretch of a bond to one of its atoms is too low, by up to about half where that atom is much the lighter. Reactants and products are each at their lowest found, and apart, from runs that aren't among those timed here. Atoms count as bonded within 1.22 times the sum of their covalent radii plus 0.1 Å, and hollows of different stacking aren't told apart.", "search": "The learned potential PET-MAD began 18 scans and 40 guesses with the bonds half made, and refined the lowest, which it also tried at 24 other places. Another learned potential climbed from 32 copies of the lowest tops. DFT tried 2 of the lowest paths, and a lower one may exist. Moves between sites and conformers are taken to be faster than the step. One calculator jumped between all these structures, which is the likely cause of any warning on its trajectory's energy.", "known_errors": ["Against 15 barriers of small molecules on Ru, Rh, Ir and NiAl, derived from measurements (three are those of functionals that match molecular beams, one of them RPBE), the mean absolute error was 0.41 eV (46% of the mean size) in rev-vdW-DF2, 0.50 (55%) in r²SCAN+rVV10, 0.35 (39%) in optB88-vdW and 0.16 (18%) in RPBE. On average rev-vdW-DF2 put the 7 from the gas 0.56 eV (77%) too low, the 5 splittings on the surface 0.29 eV (31%) too low and the 3 recombinations 0.28 eV (22%) too high. In rev-vdW-DF2, 29 differences between them of over 0.2 eV (0.87 on average) were 58% off, and 86% had the right sign. So rev-vdW-DF2 missed our pass mark (0.2 eV and 25%, with differences under 50% off and 85% right in sign). RPBE met it. Trends between faces are barely tested. No measured case had a halogen, a precursor or a large ligand, or was on Mo or a silicide.", "A random 162 steps were searched again on PET-MAD alone, about three times as hard and from another seed. In rev-vdW-DF2 its top was over 0.1 eV lower (about 14% of a typical barrier) in 24, and that much higher in 11. Only 10 of the lower ones were converged saddles that lead to the products, and those were at most 0.5 eV lower.", "As a test of the program alone, VASP made r²SCAN+rVV10 single points on the same structures for 1099 steps of smaller fragments without spin. Its barriers differed from our DFT code's by a mean 0.004 eV (0.6% of their mean size), and by at most 0.03."], "outcome": "The top is a saddle that was converged on DFT's forces, with a negative curvature along its mode. DFT relaxations from its two sides gave the structures before and after it. Those could stop at 0.05 eV/Å, so either may be a shelf and no true minimum.", "top_above_the_reactants_eV": {"rev-vdW-DF2": 1.23, "r²SCAN+rVV10": 1.41, "optB88-vdW": 1.25, "RPBE": 1.31, "range": "0.18 eV, 14% of their mean size (0.18 eV without RPBE)"}, "reaction_energy_eV": {"rev-vdW-DF2": 0.34, "r²SCAN+rVV10": 0.38, "optB88-vdW": 0.42, "RPBE": 0.42, "range": "0.08 eV, 21% of their mean size (0.08 eV without RPBE)", "signs": "agree"}, "rates": {"about": "By transition-state theory, at kT/h over the highest in free energy of the top and the two sides, with no tunnelling, diffusion or count of equivalent paths. Where two fragments meet, a constant is per site, and is to be multiplied by both coverages. The adsorbate's atoms vibrate harmonically on a rigid slab, with imaginary modes and those under 50 cm⁻¹ raised to that, which understates the entropy of what is loosely bound.", "°C": [200, 300, 400], "forward": {"rev-vdW-DF2_zero_point_change_to_the_top_eV": -0.05, "rev-vdW-DF2_prefactor_over_the_top_at_300_°C_per_s": "6.6e+12", "log10_rate_constant_per_s": {"rev-vdW-DF2": [0.1, 2.4, 4.0], "r²SCAN+rVV10": [-1.8, 0.8, 2.6], "optB88-vdW": [0.0, 2.2, 3.8], "RPBE": [-0.7, 1.7, 3.4], "range": [1.9, 1.6, 1.4], "range_without_RPBE": [1.9, 1.6, 1.4]}}, "backward": {"rev-vdW-DF2_zero_point_change_to_the_top_eV": 0.02, "rev-vdW-DF2_prefactor_over_the_top_at_300_°C_per_s": "1.9e+12", "log10_rate_constant_per_s": {"rev-vdW-DF2": [2.6, 4.2, 5.4], "r²SCAN+rVV10": [1.1, 3.0, 4.4], "optB88-vdW": [3.2, 4.8, 5.9], "RPBE": [2.6, 4.3, 5.5], "range": [2.1, 1.8, 1.5], "range_without_RPBE": [2.1, 1.8, 1.5]}}}, "in_rev-vdW-DF2": {"apart": {"PF2O*": "O to 2 Rh; P to 3 Rh", "PF2*": "P to 4 Rh", "O*": "O to 4 Rh"}, "along_the_path": {"before": {"eV_against_the_top_on_the_structures_mesh": -1.2, "parting_O1–P2_Å": 1.58, "bonded": "O to 2 Rh; P to 3 Rh"}, "top": {"eV_against_the_top_on_the_structures_mesh": 0.0, "parting_O1–P2_Å": 2.0, "bonded": "O to 2 Rh; P to 2 Rh"}, "after": {"eV_against_the_top_on_the_structures_mesh": -0.65, "parting_O1–P2_Å": 3.34, "bonded": "O to 2 Rh; P to 2 Rh"}}, "at_the_top": {"bonds_to_the_slab_Å": {"O1–Rh(s)": [1.98, 1.98], "P2–Rh(s)": [2.28, 2.28]}, "own_bonds_Å": {"O1–P2": 2.0, "P2–F3": 1.59, "P2–F4": 1.67}, "bader_charge_e": -0.62, "bader_charges_e": {"O1": -0.86, "P2": 1.79, "F3": -0.77, "F4": -0.79}, "work_function_eV": {"clean": 5.37, "with_it": 5.78}, "d_band_centre_of_the_bonded_atoms_when_clean_eV": -1.69, "largest_move_of_a_slab_atom_Å": 0.11, "wavenumbers_cm-1": "175i 29 104 108 193 269 314 394 432 519 595 807", "structure_Å": "O1 0.00 0.00 1.43; P2 0.00 1.96 1.83; F3 -0.01 1.40 3.32; F4 0.00 3.50 2.47; Rh(s) 1.40 -0.38 0.09; Rh(s) -1.40 -0.38 0.09; Rh(s) 1.40 2.31 0.07; Rh(s) -1.41 2.31 0.07"}}, "run_times": ["a search for a fragment's poses with the learned potential PET-MAD (84 atoms): 626 s on 16 vCPUs (Intel Xeon).", "a search for a step's saddles with the learned potential PET-MAD (84 atoms): 627 s on 16 vCPUs (Intel Xeon).", "rev-vdW-DF2 search for a saddle and its ends in our DFT code, with the learned potential PET-MAD choosing the steps (84 atoms): 1,224 s on 16 vCPUs (Intel Xeon).", "rev-vdW-DF2 relaxation of a slab in our DFT code (80 atoms): 67 s on 16 vCPUs (Intel Xeon).", "rev-vdW-DF2 single point on a slab in our DFT code, with a search for lower electronic states, 3 runs (80 to 84 atoms): 36 to 509 s each on 16 vCPUs (AMD EPYC).", "r²SCAN+rVV10 single point on a slab in our DFT code, with a search for lower electronic states, 2 runs (80 to 84 atoms): 157 to 228 s each on 16 vCPUs (AMD EPYC).", "optB88-vdW single point on a slab in our DFT code, with a search for lower electronic states, 2 runs (80 to 84 atoms): 129 to 140 s each on 16 vCPUs (Intel Xeon).", "RPBE single point on a slab in our DFT code, with a search for lower electronic states, 2 runs (80 to 84 atoms): 95 to 153 s each on 16 vCPUs (Intel Xeon).", "searches for saddles and their ends with a learned potential, and not DFT (84 atoms): 12 s on one shared H100.", "rev-vdW-DF2 force constants of an adsorbate by finite differences in our DFT code (84 atoms): 512 s on 16 vCPUs (AMD EPYC)."]}